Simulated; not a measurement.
{"subject": "Diffusion of one Ta adatom on Ru(10-10)", "series": ["Adatoms on Ru(10-10), in which the adatom changes", "Ta adatoms on metals' hcp (10-10) faces, in which the substrate's metal changes"], "substrate": "The cell has Ru₆₄ and one adatom, in 10.76 × 8.49 Å at 90°, and is 23.3 Å high. It was cut from the hcp crystal (a = 2.691 Å in PBEsol, and r²SCAN+rVV10's c/a of 1.577), with close-packed rows along x, and its lowest 24 atoms are held. The clean slab was relaxed in each semilocal method, also from one random shake, which found nothing lower by over 0.02 eV. No other reconstruction was tried, whatever the real face does.", "method": {"PBEsol": "Plane-wave PAW in the DFT code, with a cutoff of 420 eV (the middle of a smooth one), 3 × 4 k-points shifted off Γ, Gaussian smearing of 0.15 eV extrapolated to zero, and a dipole correction. Sites and saddles were run without spin, unless a test of each found a lower magnetic state. Each site and saddle is converged to 0.03 eV/Å on DFT's own forces, and each saddle's DFT curvature along its path is negative or nearly zero, unless a doubt says otherwise. Forces had an SCF tolerance of 1e-6 eV an atom, which is looser than the default. Each energy had the default, and the program's search for lower electronic states. In a magnetic slab that search keeps the order of the slab's moments.", "r²SCAN+rVV10": "Converged in the same way at its own lattice constant (+0.2%), with a cutoff of 450 eV. Its points began at PBEsol's, and it had no search of its own for other sites or paths.", "RPBE": "Converged in the same way at its own lattice constant (+1.6%), with a cutoff of 420 eV. Its points began at PBEsol's, and it had no search of its own for other sites or paths.", "search": "The learned potential PET-MAD-S v1.6.0 and then PET-OMAD-S v1.0.0, corrected to this case's 37 PBEsol points, proposed the structures. From 10 unlike places it found 2 sites and traced 4 paths between sites, and 5 exchanges with one surface atom, of which DFT followed the lowest if it came within about 0.6 eV of the hops. Every energy here is DFT's, but which sites a saddle joins, and the stability of each point in other directions, rest on that corrected potential.", "left_out": "The energies have no zero-point or thermal part, and no spin–orbit coupling. The cell is neutral, and the surface has no defects but those named."}, "known_errors": ["Against 87 measured barriers on flat faces, mostly of metals, r²SCAN+rVV10's median error is 26% (0.08 eV), more often too high than too low, which misses our mark of 20%. Between cases that share an adatom or a substrate and differ by over 0.1 eV, it has the right order in 169 of 186 pairs, with a mean error of 47% of the mean difference. The measurements have errors too, and those of different laboratories sometimes differ severalfold. On the 67 that all three have, the median errors are 25% in r²SCAN+rVV10, 26% in PBEsol and 19% in RPBE.", "Against 26 measured adsorption energies of metal atoms, nearly all on metals, r²SCAN+rVV10's median error is 26% (0.53 eV; always guessing the measured median gives 15%), and it binds too strongly in 21. That misses our mark of 10%.", "A harder search from other starts, begun on another potential, was made for 24 random cases of this sort. It changed none of 31 barriers by over 0.03 eV, and 2 more had a value in only one of the searches. Rearranged structures are only met by chance, and it met one over 0.1 eV below the usual search's lowest in 1 of those cases. In one its lowest site was 1.6 eV (20%) higher.", "In 15 random cases on flat metals, two more layers with a finer k-mesh and more vacuum changed barriers by a mean of 0.01 eV (2% of their mean size) and at most 0.03 eV, and adsorption energies by a mean of 0.04 eV (1% or less of their mean size) and at most 0.14 eV. In 1 case the larger cell gave no barrier. In one more the two cells' lowest sites were unlike structures, 2.8 eV apart.", "In 11 random cases on flat metals, a wider cell changed barriers by a mean of 0.01 eV (3% of their mean size) and at most 0.07 eV, and adsorption energies by a mean of 0.04 eV (1% of their mean size) and at most 0.11 eV. In one more the two cells' lowest sites were unlike structures, 1.1 eV apart."], "meanings": "An adsorption energy is from the clean slab and the free atom, and is negative where the atom binds. A barrier for hopping is the highest saddle on the lowest route that was found from the adatom's lowest site to a copy of it, less that site's energy. A structure counts as rearranged, and not as a site, if an atom of the slab has left its place, or if the adatom lies over 2 Å below where it would touch the slab from above (by covalent radii). In an exchange the adatom takes a surface atom's place, and that atom becomes the adatom. Its barrier also counts from the lowest site.", "doubts": ["Some of these results are doubtful; see the notes after them."], "energies_eV": {"barrier for hopping, in the easiest direction": {"PBEsol": 0.284, "r²SCAN+rVV10": 0.322, "RPBE": 0.294}, "barrier for hopping, in any other direction": {"PBEsol": 1.415, "r²SCAN+rVV10": 1.512, "RPBE": 1.248}, "barrier for exchange with a surface atom": {"PBEsol": 1.876, "r²SCAN+rVV10": 1.8, "RPBE": 1.641}, "adsorption energy": {"PBEsol": -8.917, "r²SCAN+rVV10": -8.289, "RPBE": -7.421}}, "agreement_between_methods": ["The barrier for hopping spans 0.038 eV among these 3 methods, or 13% of their mean size.", "The adsorption energy spans 1.496 eV among these 3 methods, or 18% of their mean size.", "Of the easiest hop and exchange, the easiest hop is lower in PBEsol, r²SCAN+rVV10 and RPBE.", "They agree on the sign of each energy that more than one of them gives."], "rates_per_second": {"about": "At 25, 100, 250 and 400 °C, for crossing one copy of that saddle from the site that its barrier counts from, by transition-state theory with no tunnelling or recrossing. Every method takes PBEsol's prefactors, which treat the adatom alone, on a held slab, as a quantum harmonic oscillator. The prefactors haven't been checked against measurements, and an error of 0.1 eV in a barrier changes a rate 49-fold at 25 °C and 5.6-fold at 400 °C.", "hopping, in the easiest direction": {"prefactor": "4.1e12, 4.1e12, 4.1e12, 4.0e12 (from vibrations of 2.0, 2.6 and 5.3 THz at the site, and 1.2 and 5.6 THz across the saddle)", "PBEsol": "6.4e7, 5.9e8, 7.4e9, 3.0e10", "r²SCAN+rVV10": "1.5e7, 1.8e8, 3.2e9, 1.6e10", "RPBE": "4.4e7, 4.3e8, 6.0e9, 2.5e10", "fastest_over_slowest": "4.4, 3.3, 2.3, 1.9"}, "hopping, in any other direction": {"prefactor": "1.3e12, 1.3e12, 1.4e12, 1.4e12 (from vibrations of 2.0, 2.6 and 5.3 THz at the site, and 3.5 and 5.6 THz across the saddle)", "PBEsol": "1.6e-12, 1.0e-7, 3.2e-2, 3.4e1", "r²SCAN+rVV10": "3.7e-14, 5.1e-9, 3.7e-3, 6.5e0", "RPBE": "1.1e-9, 1.9e-5, 1.3e0, 6.1e2", "fastest_over_slowest": "2.9e4, 3.7e3, 3.5e2, 95"}, "exchange with a surface atom": {"prefactor": "4.1e12, 4.1e12, 4.1e12, 4.0e12 (assumed to be that for hopping in the easiest direction, so these rates may be tenfold off or more)", "PBEsol": "7.9e-20, 1.9e-13, 3.4e-6, 3.6e-2", "r²SCAN+rVV10": "1.5e-18, 2.0e-12, 1.8e-5, 1.4e-1", "RPBE": "7.4e-16, 2.8e-10, 6.3e-4, 2.1e0", "fastest_over_slowest": "9.4e3, 1.5e3, 1.8e2, 57"}}, "routes_in_PBEsol": {"barrier for hopping, in the easiest direction": "The route runs along the close-packed rows. On the corrected potential the route has 2 moves, of 1.3 and 1.4 Å, and advances by (-2.7, 0.0) Å.", "barrier for hopping, in any other direction": "The route runs across the close-packed rows. On the corrected potential the route has 1 move, of 4.2 Å, and advances by (0.0, 4.2) Å.", "barrier for exchange with a surface atom": "On the corrected potential the Ru atom that is pushed out ends 4.3 Å from where the adatom was, across the close-packed rows."}, "sites_and_saddles_in_PBEsol": {"lowest site": {"place": "a long bridge, in the trough", "nearest_neighbours_A": "2 Ru at 2.45, 2 Ru at 2.53", "height_over_the_clean_slab's_outermost_atom_A": 1.38, "most_displaced_atom_of_the_slab": "Ru, by 0.06 Å", "adatom's_Bader_charge_e": 0.86, "adatom's_Hirshfeld_moment_muB": 0.0, "change_in_the_work_function_eV": -0.58, "atoms_around_the_adatom_A": "Ta 0.00 0.00 0.00; Ru 1.41 0.00 -2.01; Ru -1.41 0.00 -2.01; Ru 0.00 2.14 -1.34; Ru 0.00 -2.14 -1.34; Ru 2.69 2.16 -1.34; Ru 2.69 -2.16 -1.34; Ru -2.70 2.16 -1.34; Ru -2.69 -2.16 -1.34"}, "saddle of the hop in the easiest direction": {"energy_over_the_lowest_site_eV": 0.284, "place": "0.4 Å from a hollow of the trough", "nearest_neighbours_A": "1 Ru at 2.28, 2 Ru at 2.63", "height_over_the_clean_slab's_outermost_atom_A": 1.41, "most_displaced_atom_of_the_slab": "Ru, by 0.18 Å", "adatom's_Bader_charge_e": 0.84, "adatom's_Hirshfeld_moment_muB": 0.0, "change_in_the_work_function_eV": -0.52, "adatom's_rough_share_of_the_motion_along_the_path": 0.93, "atoms_around_the_adatom_A": "Ta 0.00 0.00 0.00; Ru 0.45 0.00 -2.24; Ru -0.91 2.07 -1.34; Ru -0.91 -2.07 -1.34; Ru 1.73 2.10 -1.35; Ru 1.73 -2.10 -1.35; Ru -2.31 0.00 -2.03; Ru 3.11 0.00 -2.04"}, "saddle of the hop in another direction": {"energy_over_the_lowest_site_eV": 1.415, "place": "a short bridge, on a row", "nearest_neighbours_A": "2 Ru at 2.26", "height_over_the_clean_slab's_outermost_atom_A": 1.76, "most_displaced_atom_of_the_slab": "Ru, by 0.13 Å", "adatom's_Bader_charge_e": 0.7, "adatom's_Hirshfeld_moment_muB": 0.0, "change_in_the_work_function_eV": -0.77, "adatom's_rough_share_of_the_motion_along_the_path": 0.96, "atoms_around_the_adatom_A": "Ta 0.00 0.00 0.00; Ru 1.47 0.00 -1.72; Ru -1.47 0.00 -1.72; Ru 0.00 -2.12 -2.37; Ru 0.00 2.12 -2.37; Ru 0.00 0.00 -3.97"}, "saddle of the exchange": {"energy_over_the_lowest_site_eV": 1.876, "nearest_neighbours_A": "1 Ru at 2.37, 2 Ru at 2.40", "height_over_the_clean_slab's_outermost_atom_A": 1.16, "most_displaced_atom_of_the_slab": "Ru, by 1.22 Å, with its neighbours 1 Ta at 2.37, 2 Ru at 2.43 Å", "adatom's_Bader_charge_e": 0.88, "adatom's_Hirshfeld_moment_muB": 0.0, "change_in_the_work_function_eV": -0.43, "adatom's_rough_share_of_the_motion_along_the_path": 0.28, "atoms_around_the_adatom_A": "Ta 0.00 0.00 0.00; Ru 0.00 -2.35 -0.31; Ru -1.40 0.66 -1.83; Ru 1.40 0.66 -1.83; Ru 0.00 2.77 -1.10; Ru 2.61 -1.51 -1.06; Ru -2.61 -1.51 -1.06; Ru -1.35 -1.48 -3.37; Ru 1.35 -1.48 -3.37; Ru -2.71 2.77 -1.15; Ru 2.71 2.77 -1.15; Ru 0.00 0.62 -4.13"}, "end of the exchange": {"nearest_neighbours_A": "1 Ru at 2.55, 2 Ru at 2.62, 2 Ru at 2.70, 2 Ru at 2.73, 2 Ru at 2.77", "height_over_the_clean_slab's_outermost_atom_A": 0.17, "most_displaced_atom_of_the_slab": "Ru, by 2.69 Å, with its neighbours 1 Ru at 2.47, 1 Ta at 2.55, 2 Ru at 2.56 Å", "place": "in the place of the atom that it pushed out", "adatom's_Bader_charge_e": 1.1, "adatom's_Hirshfeld_moment_muB": 0.0, "change_in_the_work_function_eV": -0.39, "atoms_around_the_adatom_A": "Ta 0.00 0.00 0.00; Ru 0.00 -2.18 1.32; Ru 1.35 -2.08 -0.84; Ru -1.35 -2.08 -0.84; Ru 1.34 2.19 -0.83; Ru -1.34 2.19 -0.83; Ru 1.34 0.04 -2.37; Ru -1.34 0.04 -2.37; Ru 2.76 0.06 -0.12; Ru -2.76 0.06 -0.12; Ru 0.00 -2.07 -3.14; Ru 0.00 2.17 -3.12; Ru 0.00 -4.17 -0.14"}, "other site 1": {"energy_over_the_lowest_site_eV": 0.256, "place": "a hollow of the trough", "nearest_neighbours_A": "1 Ru at 2.27, 2 Ru at 2.71", "height_over_the_clean_slab's_outermost_atom_A": 1.41, "most_displaced_atom_of_the_slab": "Ru, by 0.21 Å", "adatom's_Bader_charge_e": 0.84, "adatom's_Hirshfeld_moment_muB": 0.0, "change_in_the_work_function_eV": -0.49, "atoms_around_the_adatom_A": "Ta 0.00 0.00 0.00; Ru 0.01 0.12 -2.27; Ru -1.32 -1.95 -1.33; Ru 1.33 -1.95 -1.33; Ru -1.31 2.18 -1.34; Ru 1.32 2.18 -1.34; Ru -2.70 0.11 -2.04; Ru 2.72 0.11 -2.04; Ru 0.01 -2.03 -3.63"}}, "clean_surface": {"work_function_eV": {"PBEsol": 4.86, "r²SCAN+rVV10": 4.87, "RPBE": 4.57}, "top_layer's_d_band_centre_from_the_Fermi_level_eV": {"PBEsol": {"Ru": -1.56}}, "largest_Hirshfeld_moment_of_an_atom_muB": {"PBEsol": 0.0, "r²SCAN+rVV10": 0.99, "RPBE": 0.15}}, "free_atom": {"moment_muB": {"PBEsol": 3.0, "r²SCAN+rVV10": 3.0, "RPBE": 3.0}}, "notes_on_the_results": {"doubts": ["For the clean slab, the program warned in RPBE that it couldn't confirm the electronic state as the lowest.", "The clean slab is magnetic in r²SCAN+rVV10 (up to 0.99 μB on an atom) and RPBE (up to 0.15 μB on an atom), but not in PBEsol. That magnetism may be an error of the functional, which its values then carry."]}, "run_times": ["r²SCAN+rVV10 relaxation of a bulk metal in the DFT code (2 atoms): 12 s on 8 vCPUs (AMD EPYC).", "r²SCAN+rVV10 relaxation of a clean slab (64 atoms): 2,455 s on 16 vCPUs (AMD EPYC).", "PBEsol relaxation of a bulk metal in the DFT code (2 atoms): 8 s on 8 vCPUs (AMD EPYC).", "PBEsol relaxation of a clean slab, 2 runs (64 atoms): 76 to 280 s each on 16 vCPUs (AMD EPYC).", "search for sites and paths on the learned potential PET-MAD-S v1.6.0 (65 atoms): 364 s on 8 vCPUs (AMD EPYC).", "PBEsol single points that steer the search in the DFT code, 6 runs (65 atoms): 122 to 285 s each on 16 vCPUs (AMD EPYC 9755, Intel Xeon, Intel Xeon 6975P-C).", "search for sites and paths on the learned potential PET-OMAD-S v1.0.0, corrected to the DFT points so far, 3 runs (65 atoms): 264 to 527 s each on 8 vCPUs (AMD EPYC).", "PBEsol points that settle a minimum, and its search for lower states, in the DFT code, 3 runs (65 atoms): 416 to 555 s each on 16 vCPUs (AMD EPYC).", "PBEsol points that settle a saddle, and its search for lower states, in the DFT code, 3 runs (65 atoms): 442 to 1,060 s each on 16 vCPUs (AMD EPYC, Intel Xeon).", "PBEsol single point of a clean slab, with the search for lower states, in the DFT code (64 atoms): 304 s on 16 vCPUs (AMD EPYC).", "PBEsol states of a free atom in the DFT code (1 atoms): 16 s on 8 vCPUs (AMD EPYC).", "PBEsol single points for the adatom's vibrations in the DFT code, 3 runs (65 atoms): 237 to 253 s each on 16 vCPUs (AMD EPYC 9755, Intel Xeon).", "r²SCAN+rVV10 single point of a clean slab, with the search for lower states, in the DFT code (64 atoms): 448 s on 16 vCPUs (AMD EPYC).", "r²SCAN+rVV10 states of a free atom in the DFT code (1 atoms): 49 s on 8 vCPUs (AMD EPYC).", "r²SCAN+rVV10 points that settle a minimum, and its search for lower states, in the DFT code, 2 runs (65 atoms): 1,117 to 3,591 s each on 16 vCPUs (AMD EPYC, Intel Xeon).", "r²SCAN+rVV10 points that settle a saddle, and its search for lower states, in the DFT code, 3 runs (65 atoms): 777 to 4,775 s each on 16 vCPUs (AMD EPYC, Intel Xeon).", "RPBE relaxation of a bulk metal in the DFT code (2 atoms): 8 s on 8 vCPUs (AMD EPYC).", "RPBE relaxation of a clean slab, 2 runs (64 atoms): 275 to 700 s each on 16 vCPUs (AMD EPYC).", "RPBE single point of a clean slab, with the search for lower states, in the DFT code (64 atoms): 971 s on 16 vCPUs (AMD EPYC).", "RPBE states of a free atom in the DFT code (1 atoms): 17 s on 8 vCPUs (AMD EPYC).", "RPBE points that settle a minimum, and its search for lower states, in the DFT code, 2 runs (65 atoms): 1,887 to 2,661 s each on 16 vCPUs (Intel Xeon).", "RPBE points that settle a saddle, and its search for lower states, in the DFT code, 3 runs (65 atoms): 1,841 to 2,968 s each on 16 vCPUs (AMD EPYC)."]}